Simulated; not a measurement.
{"formula": "Ba2Hg3Sn", "space_group": "Cm", "property": "electric field gradients and quadrupole couplings", "method": {"name": "r²SCAN", "program": "dft", "known_error": "These runs use's own PAW data, which differ from the ground state's."}, "notes": ["The gradients are for atoms at rest. Vzz is the tensor's principal value of largest size. A coupling is the size of eQVzz/h, for the isotope's tabulated quadrupole moment Q (Stone, IAEA, INDC(NDS)-0833, 2021). A site's number counts its element's sites in the structure's order.", "Spin–orbit coupling is left out, which can move the gradients at and beside Hg and Sn. In our tests it moved some heavy elements' by next to nothing, and Bi's in Bi₂Se₃ by over half."], "caution": "Some of these results are doubtful; see the notes after them.", "values": {"sites": {"Ba1": {"Vzz_1e21_V_per_m2": 1.54, "asymmetry": 0.62, "isotope": "137Ba", "quadrupole_coupling_size_MHz": 8.8, "highest_NQR_line_MHz": 4.67}, "Ba2": {"Vzz_1e21_V_per_m2": 4.31, "asymmetry": 0.38, "isotope": "137Ba", "quadrupole_coupling_size_MHz": 24.6, "highest_NQR_line_MHz": 12.6}, "Hg1": {"Vzz_1e21_V_per_m2": 13.8, "asymmetry": 0.17, "Vzz_axis": "at 86° to its shortest bond (to Hg)", "isotope": "201Hg", "quadrupole_coupling_size_MHz": 129, "highest_NQR_line_MHz": 64.7}, "Hg2": {"Vzz_1e21_V_per_m2": 33.9, "asymmetry": 0.06, "Vzz_axis": "at 89° to its shortest bond (to Hg)", "isotope": "201Hg", "quadrupole_coupling_size_MHz": 317, "highest_NQR_line_MHz": 159}, "Hg3": {"Vzz_1e21_V_per_m2": 35.2, "asymmetry": 0.1, "Vzz_axis": "at 89° to its shortest bond (to Sn)", "isotope": "201Hg", "quadrupole_coupling_size_MHz": 330, "highest_NQR_line_MHz": 165}, "Sn": {"Vzz_1e21_V_per_m2": -5.51, "asymmetry": 0.51}}}, "structure": {"cell": {"a": 12.161, "b": 5.145, "c": 8.323, "beta": 132.63}, "sites": [["Ba", "2a", 0, 0, 0], ["Ba", "2a", 0.0603, 0, 0.5721], ["Hg", "2a", 0.3571, 0, 0.5609], ["Hg", "2a", 0.6939, 0, 0.4142], ["Hg", "2a", 0.692, 0, 0.9795], ["Sn", "2a", 0.368, 0, 0.1724]], "relaxed_in": "r²SCAN", "starting_structure": "a calculated one from the Alexandria database"}, "ground_state": {"method": "r²SCAN", "program": "dft", "energy_above_hull_meV_per_atom": 0, "magnetic_order": "none"}, "notes_on_the_results": {"notes": ["At Ba1, Ba2 and Sn, a coarser mesh of k-points may change the gradient by up to a quarter, or by 0.04 × 10²¹ V/m² where it is small.", "We haven't compared a gradient at Hg1, Hg2 and Hg3 with measurement, so the known error doesn't cover it."]}, "run_times": {"this_property": ["r²SCAN single point with electric field gradients (6 atoms, 2,304 k-points): 47 s on 16 vCPUs (Intel Xeon).", "r²SCAN single point with electric field gradients on a coarser k-mesh as a check (6 atoms, 1,080 k-points): 2.1 min on 4 vCPUs (Intel Xeon).", "Together these used 21 vCPU-minutes."]}}